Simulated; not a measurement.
{"series": "added H (3/2 for each (1×1) cell), on bare bcc (110) faces of the class: metal", "what_changes": "the material, and with it the slab's cell and thickness", "about": "These values are gathered from the members' own records, and the series may have further members that aren't given here. A pair of members is compared in the methods that have both. The methods disagree on it if two put it in opposite orders, each by more than any stated margin, and it's otherwise too close to tell if one is within that margin. Signs are counted likewise. A percentage is null where the mean size is within the margin. Agreement between methods doesn't show that they're right.", "quantities": [{"quantity": "the mean energy of 1/2 H₂(g) → H(surface), in eV", "methods_and_checks": ["r²SCAN+rVV10, on the lowest structures that a search on learned potentials and DFT's relaxations found. A mean or a change counts from the starting surface. RPBE and rev-vdW-DF2 are single points on the r²SCAN+rVV10 structures and lattice, and of those only rev-vdW-DF2 has dispersion. The cell keeps the untreated lattice, so a modified layer can be strained. Energies have no zero-point, thermal or spin–orbit terms, and none is a barrier. Against measurements, r²SCAN+rVV10 overbound atoms on metals by a mean 12% of their bonds (28% for halogens), where RPBE erred by 5%, and its shifts of levels were off by 38%. Both missed our marks."], "members": [{"member": "bare Mo(110), at 21.5 per nm²", "note": "The added atoms lie on the surface, and break none of its back bonds.", "r²SCAN+rVV10": -0.54, "RPBE": -0.32, "rev-vdW-DF2": -0.46}, {"member": "bare Nb(110), at 19.6 per nm²", "note": "Back bonds broken in the cell: 0. Added atoms that lie beneath a neighbour: 6.", "r²SCAN+rVV10": -0.9, "RPBE": -0.63, "rev-vdW-DF2": -0.76}, {"member": "bare W(110), at 21.2 per nm²", "note": "The added atoms lie on the surface, and break none of its back bonds.", "r²SCAN+rVV10": -0.61, "RPBE": -0.39, "rev-vdW-DF2": -0.52}], "agreement": {"margin": 0.03, "all methods": {"on_each_member's_sign": {"agree": 3, "disagree": 0}, "on_each_pair's_order": {"agree": 3, "disagree": 0}}, "RPBE against r²SCAN+rVV10": {"on_each_member's_sign": {"agree": 3, "disagree": 0}, "on_each_pair's_order": {"agree": 3, "disagree": 0}, "mean_difference": 0.237, "mean_absolute_difference_as_percent_of_the_mean_size": 34.6, "mean_absolute_difference_in_changes_between_members_as_percent_of_their_mean_size": 13.9}, "rev-vdW-DF2 against r²SCAN+rVV10": {"on_each_member's_sign": {"agree": 3, "disagree": 0}, "on_each_pair's_order": {"agree": 3, "disagree": 0}, "mean_difference": 0.103, "mean_absolute_difference_as_percent_of_the_mean_size": 15.1, "mean_absolute_difference_in_changes_between_members_as_percent_of_their_mean_size": 16.7}}}, {"quantity": "the change of the work function, in eV", "methods_and_checks": [{"for": ["bare Mo(110), at 21.5 per nm²", "bare W(110), at 21.2 per nm²"], "about": "r²SCAN+rVV10, on the lowest structures that a search on learned potentials and DFT's relaxations found. A mean or a change counts from the starting surface. RPBE and rev-vdW-DF2 are single points on the r²SCAN+rVV10 structures and lattice, and of those only rev-vdW-DF2 has dispersion. The cell keeps the untreated lattice, so a modified layer can be strained. Energies have no zero-point, thermal or spin–orbit terms, and none is a barrier. Against measurements, r²SCAN+rVV10 overbound atoms on metals by a mean 12% of their bonds (28% for halogens), where RPBE erred by 5%, and its shifts of levels were off by 38%. Both missed our marks."}, {"for": ["bare Nb(110), at 19.6 per nm²"], "about": "r²SCAN+rVV10, on the lowest structures that a search on learned potentials and DFT's relaxations found. A mean or a change counts from the starting surface. RPBE and rev-vdW-DF2 are single points on the r²SCAN+rVV10 structures and lattice, and of those only rev-vdW-DF2 has dispersion. The cell keeps the untreated lattice, so a modified layer can be strained. Energies have no zero-point, thermal or spin–orbit terms, and none is a barrier. Against measurements, r²SCAN+rVV10 overbound atoms on metals by a mean 12% of their bonds (28% for halogens), where RPBE erred by 5%, and its shifts of levels were off by 38%. Both missed our marks. A rebuilt layer's shift of levels depends on the structure that its search ended in, which all the methods share. In 76 such layers a second search moved it by a mean 22% (0.24 eV) in r²SCAN+rVV10, and by up to 2 eV, with a change of sign. It moved 78 plain overlayers' shifts by a mean 4%, and seven of those by 0.05 to 0.5 eV."}], "members": [{"member": "bare Mo(110), at 21.5 per nm²", "r²SCAN+rVV10": 0.31, "RPBE": 0.37, "rev-vdW-DF2": 0.29}, {"member": "bare Nb(110), at 19.6 per nm²", "r²SCAN+rVV10": -0.32, "RPBE": -0.21, "rev-vdW-DF2": -0.19}, {"member": "bare W(110), at 21.2 per nm²", "r²SCAN+rVV10": -0.1, "RPBE": -0.04, "rev-vdW-DF2": -0.08}], "agreement": {"margin": 0.03, "all methods": {"on_each_member's_sign": {"agree": 3, "disagree": 0}, "on_each_pair's_order": {"agree": 3, "disagree": 0}}, "RPBE against r²SCAN+rVV10": {"on_each_member's_sign": {"agree": 3, "disagree": 0}, "on_each_pair's_order": {"agree": 3, "disagree": 0}, "mean_difference": 0.0767, "mean_absolute_difference_as_percent_of_the_mean_size": 31.5, "mean_absolute_difference_in_changes_between_members_as_percent_of_their_mean_size": 7.9}, "rev-vdW-DF2 against r²SCAN+rVV10": {"on_each_member's_sign": {"agree": 3, "disagree": 0}, "on_each_pair's_order": {"agree": 3, "disagree": 0}, "mean_difference": 0.0433, "mean_absolute_difference_as_percent_of_the_mean_size": 23.3, "mean_absolute_difference_in_changes_between_members_as_percent_of_their_mean_size": 23.8}}}]}